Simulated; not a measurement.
{"formula": "Rb2Bi2(SeO3)3F2", "space_group": "Cm", "property": "barrier to an ion's migration", "of": {"ion": "F", "charge": -1, "mechanism": "vacancy", "path": "the easiest"}, "method": {"name": "r²SCAN in a supercell, on paths from nudged elastic bands in the learned potential PET-MAD", "program": "The DFT code, with UPET 0.3.1 and ASE 3.30 for the paths", "known_error": "For halide vacancies in seven simple salts in our tests, plain r²SCAN missed measured barriers by about 0.15 eV on average, and made the fluorides' too low."}, "notes": ["The barrier is the least energy, above the lowest form of one isolated vacancy, at which the hops that were found join into an endless path. The energy to make the vacancy, its binding to other defects, and zero-point motion are left out.", "The supercell has 72 atoms and repeats every 9.8 Å, with the crystal's lattice held. The vacancy is made by removing F⁻, against a uniform background charge, so no polaron goes with it.", "The potential's own figures, the neighbours at the saddle and the size corrections come from structures that the learned potential PET-MAD relaxed and DFT didn't. The potential was trained on r²SCAN, and has no notion of charge.", "Each energy has its own size correction, for the strain between the defect and its periodic copies, which the potential finds in a cell of 288 atoms.", "The limiting hop is that of DFT's path, and needn't be the one that sets the potential's own barrier.", "The search follows a limited number of forms and hops, and can miss a lower path.", "Fixed settings of the search for hops, unless a run says otherwise: BFGS relaxes the defect's forms to 0.015 eV/Å or for 150 steps, whichever comes first. Each hop is first relaxed halfway along, in up to 5 of the roomiest ways past the atoms in between. Only hops that may bear on a barrier, and a few more, get a band, by one of those ways. Another way gets one only if its middle lies below that band's top, so a lower way can be missed. A band starts with 5 to 9 images between its ends, and has springs of 1 eV/Å² and the improved tangent. FIRE moves it to 0.3 eV/Å or for 25 steps, and then, with its top image climbing and looser limits for the others, to 0.04 eV/Å or for 80 steps. A band that passes a resting place is split there. A top image that hasn't settled is then moved on its own, by BFGS. A hop is given up if its ends relax to other places, if over 0.12 eV/Å is left on its top image, or if an atom jumps over 2.2 Å between images. In a larger cell BFGS relaxes each form and saddle to 0.01 eV/Å or for 110 steps, with a saddle kept from moving along its unstable mode, or along its band if none is found. It counts as lost there if its fastest atom's distance to one of its 4 nearest neighbours changes by over 0.3 Å. Any band still running 120 minutes into the search is stopped, and so is any relaxation at 180 minutes.", "Fixed settings of the denser bands in PET-MAD: up to 12 hops that still have no saddle, and may decide the easiest path or the barrier that was asked for, get such bands from two starts, and keep the lower. Those have 7 to 35 images between their ends, whatever number the run has set, and springs of 5 eV/Å². FIRE moves them whole for up to 250 steps, and only then do their top images climb, by BFGS. They are given up 220 minutes into the search, and in this potential the search's other two limits on time are 180 minutes longer than usual.", "Fixed settings of DFT's correction of a hop: it takes up to 10 quasi-Newton steps, which start from the potential's force constants and move no atom over 0.2 Å. They end once the next is predicted to change the energy by under 0.02 eV, or 0.06 after the last that is allowed, and that change is added. A saddle whose first forces reach 0.15 eV/Å (rms) is also tested by a step off it, if any step is left.", "The values leave out spin–orbit coupling.", "The remaining notes are on the crystal's structure and ground state.", "With spin–orbit coupling a gap in r²SCAN is usually too narrow, so it needn't be nearer the real one than the gap without."], "structure": {"cell": {"a": 13.189, "b": 5.971, "c": 7.719, "beta": 92.91}, "sites": [["Rb", "2a", 0, 0, 0], ["Rb", "2a", 0.4246, 0, 0.3419], ["Bi", "2a", 0.1151, 0, 0.5226], ["Bi", "2a", 0.7115, 0, 0.1821], ["Se", "2a", 0.3088, 0, 0.8973], ["Se", "2a", 0.6117, 0, 0.7498], ["Se", "2a", 0.8432, 0, 0.5623], ["O", "2a", 0.1878, 0, 0.8135], ["O", "2a", 0.5843, 0, 0.9635], ["O", "2a", 0.9415, 0, 0.4246], ["O", "4b", 0.0378, 0.2849, 0.6683], ["O", "4b", 0.2723, 0.2842, 0.4775], ["O", "4b", 0.3092, 0.2237, 0.0357], ["F", "4b", 0.0973, 0.2522, 0.2669]], "relaxed_in": "r²SCAN", "starting_structure": "a measured one from the Crystallography Open Database"}, "values": {"barrier_eV": 0.48, "path_crosses_the_crystal": "along b", "hops_calculated_in_DFT": [{"between": "two F sites", "length_Å": 2.96, "direction": "along b", "saddle_above_the_lowest_form_eV": 0.47}, {"between": "two F sites", "length_Å": 3.01, "direction": "along b", "saddle_above_the_lowest_form_eV": 0.48}], "neighbours_of_the_moving_ion": {"at_the_limiting_saddle": "1 Bi at 2.25 Å and 1 Rb at 2.66 Å", "nearest_other_atom_there": "O at 2.85 Å", "nearest_Bi_there_had_they_not_moved": "2.17 Å", "nearest_Bi_when_it_is_on_its_lattice_site": "2 at 2.23 to 2.48 Å"}, "size_correction_in_the_barrier_eV": -0.06, "by_the_learned_potential_alone": {"barrier_eV": 0.47, "energies_along_the_limiting_hop_without_size_correction_eV": [0.0, 0.1, 0.35, 0.48, 0.33, 0.09, 0.0], "limiting_hop_bows_by_Å": 0.5}}, "ground_state": {"method": "r²SCAN", "program": "dft", "energy_above_hull_meV_per_atom": 0, "magnetic_order": "none"}, "notes_on_the_results": {"notes": ["For the lowest vacancy, the limiting saddle and the other saddle, DFT's energy is that of a structure which the potential relaxed and DFT didn't, since DFT's forces on it were already small.", "On the potential's vacancy and saddle, r²SCAN found forces of 0.08 eV/Å (rms), for which the change from relaxing, under 0.02 eV, was only estimated.", "No barrier is given for all three directions, since F's sites don't join up in all three directions by hops of up to 6.3 Å, the longest that the search follows.", "In the supercell the potential has 0.45 eV for the saddle that limits its own easiest path, and on the same structures, with no atom moved, a second potential, PET-OMat, has 0.45 eV.", "The remaining notes are on the crystal's structure and ground state.", "Without spin–orbit coupling, a wide gap in r²SCAN of an oxide of Bi is typically within about 10% of the measured edge of absorption."]}, "run_times": {"this_property": ["The learned potential PET-MAD, relaxations and nudged elastic bands for a vacancy's hops, then single points of the smaller cell in PET-OMat (71 atoms, at least 2 paths, minima and saddles relaxed again with 287 atoms): 2.9 min on 16 vCPUs (AMD EPYC).", "The learned potential PET-MAD, finite-difference Hessian to precondition DFT's steps, 3 runs (71 atoms): 77 s each on 4 vCPUs (AMD EPYC), summing to 3.9 min.", "r²SCAN single point, 3 runs (71 atoms, 1 k-point, charged cell): 25 to 26 s each on 4 vCPUs (AMD EPYC), summing to 76 s.", "Together these used 66 vCPU-minutes."]}}